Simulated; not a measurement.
{"formula": "Rb3LaSb2Te6", "space_group": "C2/m", "property": "orbital make-up of the electronic states", "method": {"name": "r²SCAN+rVV10, with Löwdin's projections of the states", "program": "our DFT code", "known_error": "In our tests on 61 crystals, our DFT code and VASP agreed within 0.05 eV on a centre and 1 point on a share nine times in ten, but another choice of orbitals often changes a share by 10 to 60% of itself, and typically moves a centre by 0.1 eV, or by 0.3 for an early metal's d and 0.7 for a metal's p."}, "notes": ["Our DFT code projects the states on free atoms' orbitals, made orthogonal by Löwdin's method, and our own script averages over energy, so counts and shares are approximate.", "A shell's centre is the mean energy of the middle 80% of its filled states, over all its element's atoms, and its marks are the means around their 10% and 90% points. Its count includes its share of the bonds, so a formally empty shell has one too.", "Energies are from the valence-band top, and states are counted down to −12 eV, or −17 for Rb 4p, La 5d, Sb 5s, Sb 5p, Te 5s and Te 5p. A shell may have gaps between its marks, so its centre is a mean and needn't be a level. Weight in a distant band can pull a mark far out, and the centre too.", "The shares of the highest filled and the lowest empty state are means over any states that are degenerate with them. Those within 0.3 eV can differ, since a flatter band nearby can outweigh that state.", "The rest of the states lies in shells that aren't named, such as most elements' outer s, or in no orbital, as between the atoms. Most metals' empty p shells aren't projected on, so their neighbours' counts and shares take in part of that weight.", "The d shell of La is wide enough to take in part of the neighbours' states, so its weight in the filled states can be too high.", "The f shell of La is empty in the free atom, so its count is mixed in from other states, and its weight in the filled states depends much on the projection.", "r²SCAN puts the empty f levels of La too low, so their share of the lowest empty states can be too high.", "These states are calculated without spin–orbit coupling, which would split Rb 4p, Sb 5p and Te 5p.", "The remaining notes are on the crystal's structure and ground state.", "The gap in r²SCAN+rVV10 is typically 20 to 30% too narrow, by our tests.", "With spin–orbit coupling a gap in r²SCAN+rVV10 is usually too narrow, so it needn't be nearer the real one than the gap without."], "structure": {"cell": {"a": 7.916, "b": 13.714, "c": 8.848, "beta": 107.4}, "sites": [["Rb", "2a", 0, 0, 0], ["Rb", "4g", 0, 0.337, 0], ["La", "2d", 0, 0.5, 0.5], ["Sb", "4h", 0, 0.1672, 0.5], ["Te", "4i", 0.2211, 0, 0.7017], ["Te", "8j", 0.2411, 0.3269, 0.7032]], "relaxed_in": "r²SCAN+rVV10", "starting_structure": "a calculated one from the Alexandria database"}, "values": {"filled_shells": {"Rb 4p": {"electrons_per_atom": 6.0, "centre_eV": -11.14, "lower_mark_eV": -11.4, "upper_mark_eV": -10.8}, "La 5d": {"electrons_per_atom": 1.8, "centre_eV": null, "lower_mark_eV": null, "upper_mark_eV": -0.4}, "La 4f": {"electrons_per_atom": 0.2, "centre_eV": -0.79, "lower_mark_eV": -3.3, "upper_mark_eV": -0.2}, "Sb 5s": {"electrons_per_atom": 2.0, "centre_eV": -8.13, "lower_mark_eV": -11.3, "upper_mark_eV": -1.0}, "Sb 5p": {"electrons_per_atom": 2.6, "centre_eV": null, "lower_mark_eV": null, "upper_mark_eV": -2.0}, "Te 5s": {"electrons_per_atom": 1.8, "centre_eV": -10.1, "lower_mark_eV": -11.4, "upper_mark_eV": -8.0}, "Te 5p": {"electrons_per_atom": 4.7, "centre_eV": -1.48, "lower_mark_eV": -3.6, "upper_mark_eV": -0.4}}, "shares_within_0.3_eV_of_the_valence_band_top_percent": {"Te 5p": 77, "Sb 5s": 14, "La 5d": 4, "La 4f": 1, "Sb 5p": 1, "the rest": 3}, "shares_within_0.3_eV_of_the_conduction_band_bottom_percent": {"Sb 5p": 47, "Te 5p": 22, "La 5d": 11, "Te 5s": 6, "La 4f": 3, "the rest": 11}, "shares_of_the_highest_filled_state_percent": {"Te 5p": 80, "Sb 5s": 15, "La 4f": 2, "the rest": 3}, "shares_of_the_lowest_empty_state_percent": {"Sb 5p": 48, "Te 5p": 24, "Te 5s": 11, "La 4f": 2, "the rest": 15}}, "ground_state": {"method": "r²SCAN+rVV10", "program": "our DFT code", "energy_above_hull_meV_per_atom": 10, "magnetic_order": "none"}, "notes_on_the_results": {"notes": ["Part of La 5d lies far down, among the s bands, which pull its lower mark down to −8.9 eV, and can pull its centre too, which comes out at −2.17 eV, so neither is given as a value.", "Part of Sb 5p lies far down, among the s bands, which pull its lower mark down to −8.2 eV, and can pull its centre too, which comes out at −3.29 eV, so neither is given as a value.", "The highest energy at which Rb 4p holds most of the states is −10.83 eV, with no empty range between that and the next filled states."]}, "run_times": {"this_property": ["Our DFT code, r²SCAN+rVV10 single point with density of states (12 atoms, 48 k-points, 567-point k-mesh for the density of states): 82 s on 16 vCPUs (Intel Xeon)."]}}